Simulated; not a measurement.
{"formula": "Ni3(BO3)2", "space_group": "Pnnm", "property": "altermagnetism and spin splitting", "method": {"name": "r²SCAN+U (U = 2.4 eV on Ni)", "program": "dft", "known_error": "Its classing of a given order agreed with a second analysis for all 137 antiferromagnets in our tests, so it is as sure as the calculated order and structure."}, "notes": ["The remaining notes are on the crystal's structure and ground state.", "In our tests on oxides of divalent Mn or Ni, the gap in r²SCAN with a U was mostly too narrow, by up to 1.8 eV.", "r²SCAN+U can choose the wrong magnetic order, or give one to a crystal that really has none."], "structure": {"cell": {"a": 4.467, "b": 5.408, "c": 8.312}, "sites": [["Ni", "2a", 0, 0, 0], ["Ni", "4f", 0, 0.5, 0.1838], ["B", "4g", 0.4577, 0.254, 0], ["O", "4g", 0.2468, 0.6763, 0], ["O", "8h", 0.2007, 0.702, 0.3598]], "relaxed_in": "r²SCAN+U (U = 2.4 eV on Ni)", "starting_structure": "a measured one from the Crystallography Open Database"}, "values": {"is_altermagnet": false, "largest_spin_moment_within_a_sphere_μB": 1.71, "best_other_order_less_best_altermagnet_meV_per_magnetic_atom": -3.0}, "ground_state": {"method": "r²SCAN+U", "program": "dft", "energy_above_hull_meV_per_atom": 0, "magnetic_order": "antiferromagnetic"}, "notes_on_the_results": {"notes": ["In the calculated order, spins are parallel out to 3.11 Å, and opposed in half of the Ni1–Ni2 pairs at 3.45 Å and in half of the Ni2–Ni2 pairs at 3.68 Å. An element's sites are numbered as they come in the structure. The real crystal's pattern can be another.", "It isn't an altermagnet, since a translation takes one spin's atoms to the other's, which makes the two spins' bands the same at every k-point. Of the orders that were searched, the best altermagnet lies 3 meV per Ni higher. That compares the best order of each sort on the structure and k-points of the search's rougher runs, and so leaves out what each gains by relaxing."]}}